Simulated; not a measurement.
{"formula": "PuPd5Al2", "space_group": "I4/mmm", "property": "Bader charges", "method": {"name": "r²SCAN, with Bader's analysis of the density", "program": "our DFT code", "known_error": "In our tests on over 100 crystals, our DFT code's and VASP's mean charges of an element differed by 0.01 e in the median, and by about 0.3 e at most, in perchlorates, where our DFT code's match a calculation with all the electrons."}, "notes": ["Sites are numbered by element in the order of the structure's list, and are given only where an element's atoms differ by 0.05 e or more.", "A Bader charge is not an oxidation state: in a salt it's usually smaller, and in an alloy it also counts how the atoms share the space.", "Our own script averages the atoms' charges, and gives any maximum of the density on a bond between two like atoms of a non-metal or metalloid to those atoms.", "Electrons between the atoms, as in an electride, count as an atom's unless the density has a maximum there.", "The values leave out spin–orbit coupling.", "The remaining notes are on the crystal's structure and ground state.", "A partly filled 5f shell has several states in r²SCAN, and a calculation can end in one that is up to 0.1 eV per atom above the lowest, with another gap and another ranking of the magnetic orders. In our tests, r²SCAN's volumes for metals with moments on plutonium ran from 6% too small to 10% too large.", "The ground state's moments on plutonium are the spins alone, without the orbital moments that spin–orbit coupling brings. The real moments on plutonium, and their order, may be quite different, and in many such metals they vanish.", "DFT can miss strong correlation in the 5f bands of plutonium, so the real states at the Fermi level may be quite different.", "r²SCAN can give a metal moments that are too large, or that the real one lacks, and can choose the wrong order."], "caution": "The crystal's structure or ground state is in some doubt; see the notes after the results.", "structure": {"cell": {"a": 4.144, "c": 14.986}, "sites": [["Pu", "2a", 0, 0, 0], ["Pd", "2b", 0, 0, 0.5], ["Pd", "8g", 0, 0.5, 0.1466], ["Al", "4e", 0, 0, 0.2532]], "relaxed_in": "r²SCAN", "starting_structure": "a calculated one from the Materials Project"}, "values": {"mean_charges_e": {"Pu": 1.42, "Pd": -1.06, "Al": 1.95}, "charges_of_unlike_sites_e": {"Pd1": -0.54, "Pd2": -1.19}, "mean_basin_volumes_Å3": {"Pu": 18.6, "Pd": 19.7, "Al": 5.8}}, "ground_state": {"method": "r²SCAN", "program": "our DFT code", "energy_above_hull_meV_per_atom": 0, "magnetic_order": "antiferromagnetic"}, "notes_on_the_results": {"notes": ["The remaining notes are on the crystal's structure and ground state.", "In its magnetic order, a distortion strains the crystal by up to 0.3% and shifts atoms by up to 0.01 Å, which is averaged out in the structure that is given."]}, "run_times": {"this_property": ["Our DFT code, r²SCAN single point with Bader charges (16 atoms, 400 k-points, spin-polarised): 93 s on 16 vCPUs (AMD EPYC)."]}}